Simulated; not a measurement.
{"formula": "B6As", "space_group": "R-3m", "property": "Bader charges", "method": {"name": "r²SCAN, with Bader's analysis of the density", "program": "our DFT code", "known_error": "In our tests on over 100 crystals, our DFT code's and VASP's mean charges of an element differed by 0.01 e in the median, and by about 0.3 e at most, in perchlorates, where our DFT code's match a calculation with all the electrons."}, "notes": ["Sites are numbered by element in the order of the structure's list, and are given only where an element's atoms differ by 0.05 e or more.", "A Bader charge is not an oxidation state: in a salt it's usually smaller, and in an alloy it also counts how the atoms share the space.", "Our own script averages the atoms' charges, and gives any maximum of the density on a bond between two like atoms of a non-metal or metalloid to those atoms.", "The remaining notes are on the crystal's structure and ground state.", "The gap in r²SCAN is typically 20 to 30% too narrow, by our tests."], "values": {"mean_charges_e": {"B": 0.04, "As": -0.27}, "charges_of_unlike_sites_e": {"B1": 0.15, "B2": -0.06}, "mean_basin_volumes_Å3": {"B": 7.7, "As": 18.6}}, "structure": {"cell": {"a": 6.132, "c": 11.897}, "sites": [["B", "18h", 0.1033, 0.8967, 0.3816], ["B", "18h", 0.1503, 0.8497, 0.5279], ["As", "6c", 0, 0, 0.1004]], "relaxed_in": "r²SCAN", "starting_structure": "a calculated one from the Materials Project"}, "ground_state": {"method": "r²SCAN", "program": "our DFT code", "energy_above_hull_meV_per_atom": 0, "magnetic_order": "none"}, "run_times": {"this_property": ["Our DFT code, r²SCAN single point with Bader charges (14 atoms, 7×7×7 k-mesh): 45 s on 4 vCPUs (Intel Xeon)."]}}